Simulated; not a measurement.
{"formula": "Cu2Mn(PO4)2", "space_group": "P1", "property": "electric field gradients and quadrupole couplings", "method": {"name": "r²SCAN+U (U = 3 eV on Cu and 1.7 eV on Mn)", "program": "dft", "known_error": "In our tests on 74 crystals, none a known magnet or with a U, 83 quadrupole couplings lay typically 10% from the measured ones, but small ones can be far off, and in four salts with nearly degenerate d orbitals Fe's Mössbauer splittings were mostly 1.6 to 3 times too large."}, "notes": ["The gradients are for atoms at rest. Vzz is the tensor's principal value of largest size. A coupling is the size of eQVzz/h, for the isotope's tabulated quadrupole moment Q (Stone, IAEA, INDC(NDS)-0833, 2021). A site's number counts its element's sites in the structure's order.", "The gradients are those of the magnetic state, whose order, uneven filling of the orbitals or slight distortion can give a site a gradient or an asymmetry that the structure's symmetry forbids. Where it makes a site's atoms differ, the largest is given. An NQR line leaves out the hyperfine field of that order, which would split it.", "The remaining notes are on the crystal's structure and ground state.", "In our tests on ten oxides and oxychlorides of divalent Cu, the gap in r²SCAN with a U missed measured ones by 0.4 eV on average, and was from 1.0 too narrow to 0.4 too wide.", "r²SCAN+U can choose the wrong magnetic order, or give one to a crystal that really has none.", "Where Cu is beyond divalent, the gap and the moments can be false: r²SCAN with a U gave both to LaCuO₃, whose films are paramagnetic metals (Wang et al., arXiv:2504.07369, 2025)."], "caution": "Some of these results are doubtful; see the notes after them.", "structure": {"cell": {"a": 4.825, "b": 5.393, "c": 6.361, "alpha": 73.24, "beta": 86.8, "gamma": 68.95}, "sites": [["Cu", "1a", 0, 0, 0], ["Cu", "1a", 0.2663, 0.2384, 0.3133], ["Mn", "1a", 0.5604, 0.498, 0.625], ["P", "1a", 0.6364, 0.5651, 0.0959], ["P", "1a", 0.9091, 0.8893, 0.5337], ["O", "1a", 0.0421, 1.0056, 0.3127], ["O", "1a", 0.0973, 0.5889, 0.6429], ["O", "1a", 0.428, 0.8517, 0.9702], ["O", "1a", 0.5056, 0.4539, 0.3163], ["O", "1a", 0.5931, 0.9012, 0.481], ["O", "1a", 0.6647, 0.3579, 0.9615], ["O", "1a", 0.8966, 0.0771, 0.6806], ["O", "1a", 0.9417, 0.5736, 0.1443]], "relaxed_in": "r²SCAN+U (U = 3 eV on Cu and 1.7 eV on Mn)", "starting_structure": "a guess, made by putting other elements into another crystal's structure, and relaxing or resizing it with learned potentials"}, "values": {"sites": {"Cu1": {"Vzz_1e21_V_per_m2": -19.9, "asymmetry": 0.67, "Vzz_axis": "at 67° to its shortest bond (to O)", "isotope": "63Cu", "quadrupole_coupling_size_MHz": 106, "highest_NQR_line_MHz": 56.8}, "Cu2": {"Vzz_1e21_V_per_m2": -10.5, "asymmetry": 0.05, "Vzz_axis": "at 87° to its shortest bond (to O)", "isotope": "63Cu", "quadrupole_coupling_size_MHz": 55.9, "highest_NQR_line_MHz": 27.9}, "Mn": {"Vzz_1e21_V_per_m2": -4.7, "asymmetry": 0.67, "isotope": "55Mn", "quadrupole_coupling_size_MHz": 37.5, "highest_NQR_line_MHz": 10.5}, "P1": {"Vzz_1e21_V_per_m2": -2.1, "asymmetry": 0.5}, "P2": {"Vzz_1e21_V_per_m2": -2.14, "asymmetry": 0.69}, "O1": {"Vzz_1e21_V_per_m2": -10.5, "asymmetry": 0.84, "isotope": "17O", "quadrupole_coupling_size_MHz": 6.52, "highest_NQR_line_MHz": 1.77}, "O2": {"Vzz_1e21_V_per_m2": 7.78, "asymmetry": 0.62, "isotope": "17O", "quadrupole_coupling_size_MHz": 4.82, "highest_NQR_line_MHz": 1.36}, "O3": {"Vzz_1e21_V_per_m2": 8.87, "asymmetry": 0.46, "isotope": "17O", "quadrupole_coupling_size_MHz": 5.49, "highest_NQR_line_MHz": 1.59}, "O4": {"Vzz_1e21_V_per_m2": -9.41, "asymmetry": 0.89, "isotope": "17O", "quadrupole_coupling_size_MHz": 5.83, "highest_NQR_line_MHz": 1.57}, "O5": {"Vzz_1e21_V_per_m2": 8.55, "asymmetry": 0.91, "isotope": "17O", "quadrupole_coupling_size_MHz": 5.29, "highest_NQR_line_MHz": 1.42}, "O6": {"Vzz_1e21_V_per_m2": 8.54, "asymmetry": 0.64, "isotope": "17O", "quadrupole_coupling_size_MHz": 5.29, "highest_NQR_line_MHz": 1.49}, "O7": {"Vzz_1e21_V_per_m2": 9.31, "asymmetry": 0.57, "isotope": "17O", "quadrupole_coupling_size_MHz": 5.76, "highest_NQR_line_MHz": 1.64}, "O8": {"Vzz_1e21_V_per_m2": 8.6, "asymmetry": 0.85, "isotope": "17O", "quadrupole_coupling_size_MHz": 5.32, "highest_NQR_line_MHz": 1.44}}}, "ground_state": {"method": "r²SCAN+U", "program": "dft", "energy_above_hull_meV_per_atom": 7, "magnetic_order": "antiferromagnetic"}, "notes_on_the_results": {"notes": ["By Löwdin's projections, Cu1's d orbitals hold 9.23 electrons, and dxy + dx²−y² − (dxz + dyz)/2 − dz² is −0.70, with z along the axis of Vzz; Cu2's d orbitals hold 9.27 electrons, and dxy + dx²−y² − (dxz + dyz)/2 − dz² is −0.65, with z along the axis of Vzz. These counts move charge from anions to cations, so they compare only between sites with like neighbours, and to about 0.03 electron. A positive imbalance makes Vzz more positive, but uneven p orbitals, which aren't counted, often outweigh it.", "Where the asymmetry is near 1, Vzz's sign and axis say little.", "The remaining notes are on the crystal's structure and ground state.", "In rougher runs, whose k-points may differ, another magnetic order lies only 2.4 meV per Cu or Mn atom above the one that is given, and has a gap in r²SCAN+U that is about 0.4 eV narrower.", "The electrons with a U may settle in several states, and this is the lowest that a search found in this cell."]}, "run_times": {"this_property": ["r²SCAN+U single point with electric field gradients (26 atoms, 160 k-points, spin-polarised): 75 s on 16 vCPUs (AMD EPYC).", "r²SCAN+U single point (26 atoms, 160 k-points, spin-polarised): 1.7 min on 16 vCPUs (AMD EPYC).", "Together these used 47 vCPU-minutes."]}}